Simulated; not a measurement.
{"formula": "Pd2Au6Sn", "space_group": "P4_2/mnm", "property": "Bader charges", "method": {"name": "r²SCAN, with Bader's analysis of the density", "program": "our DFT code", "known_error": "In our tests on over 100 crystals, our DFT code's and VASP's mean charges of an element differed by 0.01 e in the median, and by about 0.3 e at most, in perchlorates, where our DFT code's match a calculation with all the electrons."}, "notes": ["A Bader charge is not an oxidation state: in a salt it's usually smaller, and in an alloy it also counts how the atoms share the space.", "Our own script averages the atoms' charges, and gives any maximum of the density on a bond between two like atoms of a non-metal or metalloid to those atoms.", "Electrons between the atoms, as in an electride, count as an atom's unless the density has a maximum there.", "The values leave out spin–orbit coupling."], "structure": {"cell": {"a": 8.672, "c": 4.153}, "sites": [["Pd", "4f", 0.3605, 0.3605, 0], ["Au", "4g", 0.3093, 0.6907, 0], ["Au", "8i", 0.0168, 0.3336, 0], ["Sn", "2a", 0, 0, 0]], "relaxed_in": "r²SCAN", "starting_structure": "a calculated one from the Alexandria database"}, "values": {"mean_charges_e": {"Pd": -0.09, "Au": -0.13, "Sn": 0.95}, "mean_basin_volumes_Å3": {"Pd": 16.1, "Au": 18.1, "Sn": 15.5}}, "ground_state": {"method": "r²SCAN", "program": "our DFT code", "energy_above_hull_meV_per_atom": 32, "magnetic_order": "none"}, "run_times": {"this_property": ["Our DFT code, r²SCAN single point with Bader charges (18 atoms, 256 k-points): 69 s on 4 vCPUs (Intel Xeon)."]}}